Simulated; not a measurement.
{"formula": "TlGaPaCl6", "space_group": "P-31c", "property": "band gap", "method": {"name": "HSE06, without phonons or spin–orbit coupling", "program": "dft", "known_error": "We have no test on such magnets, and in our tests on four magnetic dioxides of actinides HSE06 missed the measured gap by 0.3 eV on average."}, "notes": ["Spin–orbit coupling, which is left out, splits a partly filled f shell, and may change this gap markedly.", "The remaining notes are on the crystal's structure and ground state.", "Few compounds of Pa have been made, so a missing competing phase is likelier than usual.", "A partly filled 5f shell has several states in r²SCAN, and a calculation can end in one that is up to 0.1 eV per atom above the lowest, with another gap and another ranking of the magnetic orders.", "r²SCAN puts the filled 5f levels of protactinium too high and the empty ones too low, so the real gap may be much wider than r²SCAN's, as it was by 1.5 to 2 eV in our tests of three dioxides.", "r²SCAN+rVV10 can choose the wrong magnetic order, or give one to a crystal that really has none."], "caution": "The crystal's structure or ground state is in some doubt; see the notes after the results.", "values": {"band_gap_eV": 3.39, "gap_type": "direct", "valence_top_at": "M", "conduction_bottom_at": "M", "least_direct_gap_eV": 3.39, "band_gap_with_spin_orbit_eV": null}, "structure": {"cell": {"a": 7.475, "c": 12.251}, "sites": [["Tl", "2b", 0, 0, 0], ["Ga", "2c", "1/3", "2/3", 0.25], ["Pa", "2d", "2/3", "1/3", 0.25], ["Cl", "12i", 0.0317, 0.3815, 0.6285]], "relaxed_in": "r²SCAN+rVV10", "starting_structure": "a calculated one from the Alexandria database"}, "ground_state": {"method": "r²SCAN+rVV10", "program": "dft", "energy_above_hull_meV_per_atom": 78, "band_gap_eV": 1.3, "band_gap_with_spin_orbit_eV": 1.01, "magnetic_order": "ferromagnetic", "kind_of_order_is_decided_in_this_method": false}, "notes_on_the_results": {"notes": ["Both edges belong to the majority spin.", "The valence bands are as high at Γ, to within 0.01 eV.", "HSE06 with spin–orbit coupling isn't set up here for magnets. The change that the coupling makes in r²SCAN+rVV10 would leave a gap of 3.09 eV, but what it does to this partly filled shell there needn't hold in HSE06.", "The remaining notes are on the crystal's structure and ground state.", "The ground state's moments on protactinium are the spins alone, without the orbital moments that spin–orbit coupling brings. The real moments on protactinium, and their order, may be quite different, or they may vanish.", "The magnetic order is undecided, since the lowest states are too close to rank with confidence. The spins lie 7.5 Å or more apart and hardly couple, so they would be paramagnetic at all but the lowest temperatures."]}, "run_times": {"this_property": ["HSE06 single point with band energies (18 atoms, 18 k-points, bands at 2 k-points, spin-polarised): 5.2 min on 16 vCPUs (Intel Xeon).", "HSE06 single point with band energies (18 atoms, 18 k-points, bands at 2 k-points, spin-polarised): 3.6 min on 32 vCPUs (Intel Xeon).", "PBEsol+U single point, 2 runs (18 atoms, 2×2×2 k-mesh, spin-polarised): 25 s each on 4 vCPUs (Intel Xeon).", "PBEsol+U search for the lowest filling of the orbitals (18 atoms, 2×2×2 k-mesh, spin-polarised, light settings): 19 s on 4 vCPUs (Intel Xeon).", "Together these used 3.4 vCPU-hours."]}}